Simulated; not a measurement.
{"formula": "C14H12O3", "space_group": "P-1", "property": "orbital make-up of the electronic states", "method": {"name": "r²SCAN+rVV10, with Löwdin's projections of the states", "program": "our DFT code", "known_error": "In our tests on 61 crystals, our DFT code and VASP agreed within 0.05 eV on a centre and 1 point on a share nine times in ten, but another choice of orbitals often changes a share by 10 to 60% of itself, and typically moves a centre by 0.1 eV, or by 0.3 for an early metal's d and 0.7 for a metal's p."}, "notes": ["Our DFT code projects the states on free atoms' orbitals, made orthogonal by Löwdin's method, and our own script averages over energy, so counts and shares are approximate.", "A shell's centre is the mean energy of the middle 80% of its filled states, over all its element's atoms, and its marks are the means around their 10% and 90% points. Its count includes its share of the bonds, so a formally empty shell has one too.", "What a shell has below the lowest energy that is counted, as in the 2s bands of N, O and F, is left out, so its count can be short.", "Energies are from the valence-band top, and states are counted down to −12 eV. A shell may have gaps between its marks, so its centre is a mean and needn't be a level. Weight in a distant band can pull a mark far out, and the centre too.", "The shares of the highest filled and the lowest empty state are means over any states that are degenerate with them. Those within 0.3 eV can differ, since a flatter band nearby can outweigh that state.", "The rest of the states lies in shells that aren't named, such as most elements' outer s, or in no orbital, as between the atoms.", "The remaining notes are on the crystal's structure and ground state.", "In a crystal of molecules, the gap in r²SCAN+rVV10 was typically 35 to 45% narrower than by G₀W₀ in our tests."], "caution": "The crystal's structure or ground state is in some doubt; see the notes after the results.", "structure": {"cell": {"a": 4.87, "b": 7.726, "c": 14.581, "alpha": 95.73, "beta": 94.38, "gamma": 101.87}, "sites": [["C", "2i", 0.0478, 0.2037, 0.387], ["C", "2i", 0.0944, 0.5193, 0.6384], ["C", "2i", 0.0823, 0.3888, 0.4057], ["C", "2i", 0.1709, 0.8887, 0.68], ["C", "2i", 0.2407, 0.113, 0.4371], ["C", "2i", 0.2265, 0.6356, 0.1472], ["C", "2i", 0.2649, 0.1293, 0.8629], ["C", "2i", 0.3095, 0.6132, 0.704], ["C", "2i", 0.3471, 0.7959, 0.725], ["C", "2i", 0.3045, 0.1957, 0.0361], ["C", "2i", 0.3321, 0.6568, 0.062], ["C", "2i", 0.3716, 0.1528, 0.7784], ["C", "2i", 0.3731, 0.7324, 0.2279], ["C", "2i", 0.4141, 0.2239, 0.9442], ["H", "2i", 0.0686, 0.3766, 0.621], ["H", "2i", 0.0285, 0.5433, 0.1515], ["H", "2i", 0.0641, 0.0386, 0.8646], ["H", "2i", 0.0802, 0.1975, 0.0337], ["H", "2i", 0.2193, 0.5793, -0.0007], ["H", "2i", 0.2517, 0.4599, 0.4565], ["H", "2i", 0.294, 0.7202, 0.2948], ["H", "2i", 0.3288, 0.0661, 0.0557], ["H", "2i", 0.4528, 0.5441, 0.7383], ["H", "2i", 0.4184, 0.2983, 0.0904], ["H", "2i", 0.4396, 0.8517, 0.4741], ["H", "2i", 0.5179, 0.869, 0.7748], ["O", "2i", 0.2128, 0.0691, 0.6973], ["O", "2i", 0.225, 0.9506, 0.4251], ["O", "2i", 0.4344, 0.2206, 0.4963]], "relaxed_in": "r²SCAN+rVV10", "starting_structure": "a measured one from the Crystallography Open Database"}, "values": {"filled_shells": {"C 2p": {"electrons_per_atom": 2.8, "centre_eV": -4.71, "lower_mark_eV": -9.2, "upper_mark_eV": -0.8}, "H 1s": {"electrons_per_atom": 0.7, "centre_eV": -5.52, "lower_mark_eV": -9.6, "upper_mark_eV": -3.1}, "O 2p": {"electrons_per_atom": 4.6, "centre_eV": -4.34, "lower_mark_eV": -9.1, "upper_mark_eV": -1.0}}, "shares_within_0.3_eV_of_the_valence_band_top_percent": {"C 2p": 75, "O 2p": 24, "the rest": 1}, "shares_within_0.3_eV_of_the_conduction_band_bottom_percent": {"C 2p": 79, "O 2p": 16, "the rest": 5}, "shares_of_the_highest_filled_state_percent": {"C 2p": 76, "O 2p": 22, "the rest": 1}, "shares_of_the_lowest_empty_state_percent": {"C 2p": 80, "O 2p": 15, "the rest": 5}}, "ground_state": {"method": "r²SCAN+rVV10", "program": "our DFT code", "energy_above_hull_meV_per_atom": 186, "magnetic_order": "none"}, "notes_on_the_results": {"notes": ["The remaining notes are on the crystal's structure and ground state.", "Its volume ends 8% smaller and its cell's a ends 6% shorter than in the measured structure from which it began. The calculation leaves out thermal and zero-point expansion."]}, "run_times": {"this_property": ["Our DFT code, r²SCAN+rVV10 single point with density of states (58 atoms, 72 k-points, 384-point k-mesh for the density of states): 87 s on 16 vCPUs (AMD EPYC)."]}}